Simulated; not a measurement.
{"formula": "MgZn3Se4", "space_group": "I-42m", "property": "shifts of the vibrations at Γ with pressure", "method": {"name": "harmonic modes at Γ, from force constants by perturbation theory in r²SCAN, in cells with 2% less and more volume, with the shape and atoms relaxed", "program": "The DFT code, with our own scripts for the modes and their slopes", "known_error": "In our tests on 14 insulators without moments, half of 62 measured slopes, all under 10 cm⁻¹ per GPa, were met within 0.4, and nine in ten within 1.1."}, "notes": ["A Grüneisen parameter is −d ln ν/d ln V, and a slope is that times the frequency over the bulk modulus, both at zero pressure and 0 K.", "In our tests, two codes' Grüneisen parameters differed by up to 0.15 for lines above 170 cm⁻¹, and mostly by up to 0.4 for those from 90 to 150, and none under 90 was compared. For a line near 90 cm⁻¹ that pressure softens fast, they were −5.9 and −4.4.", "Polar modes are taken at their transverse frequencies.", "The remaining notes are on the crystal's structure and ground state.", "The gap in r²SCAN is typically 20 to 30% too narrow, by our tests."], "values": {"highest_mode_slope_cm-1_per_GPa": 7.7, "highest_mode_gruneisen_parameter": 1.59, "least_gruneisen_parameter_of_modes_from_50_cm-1": -1.3, "modes": [{"frequency_cm-1": 74, "symmetry": "E", "allowed_in": "Raman and infrared", "gruneisen_parameter": -1.3, "slope_cm-1_per_GPa": -1.6, "kinetic_energy_and_motion": "Zn 51%, Se 44%"}, {"frequency_cm-1": 82, "symmetry": "B1", "allowed_in": "Raman", "gruneisen_parameter": -0.3, "slope_cm-1_per_GPa": -0.4, "kinetic_energy_and_motion": "Zn 71%, Se 29%"}, {"frequency_cm-1": 95, "symmetry": "B2", "allowed_in": "Raman and infrared", "gruneisen_parameter": -0.3, "slope_cm-1_per_GPa": -0.5, "kinetic_energy_and_motion": "Se 48%, Zn 38%"}, {"frequency_cm-1": 98, "symmetry": "E", "allowed_in": "Raman and infrared", "gruneisen_parameter": -0.5, "slope_cm-1_per_GPa": -0.8, "kinetic_energy_and_motion": "Se 50%, Zn 44%"}, {"frequency_cm-1": 173, "symmetry": "A1", "allowed_in": "Raman", "gruneisen_parameter": 1.23, "slope_cm-1_per_GPa": 3.5, "kinetic_energy_and_motion": "Se 100%"}, {"frequency_cm-1": 176, "symmetry": "A2", "allowed_in": "neither Raman nor infrared", "gruneisen_parameter": 1.38, "slope_cm-1_per_GPa": 4.0, "kinetic_energy_and_motion": "Se 100%"}, {"frequency_cm-1": 185, "symmetry": "E", "allowed_in": "Raman and infrared", "gruneisen_parameter": 1.35, "slope_cm-1_per_GPa": 4.1, "kinetic_energy_and_motion": "Zn 82%, Se 16%; stretches Zn–Se"}, {"frequency_cm-1": 190, "symmetry": "A1", "allowed_in": "Raman", "gruneisen_parameter": 1.29, "slope_cm-1_per_GPa": 4.0, "kinetic_energy_and_motion": "Se 100%"}, {"frequency_cm-1": 198, "symmetry": "B2", "allowed_in": "Raman and infrared", "gruneisen_parameter": 1.35, "slope_cm-1_per_GPa": 4.4, "kinetic_energy_and_motion": "Zn 76%, Se 24%; stretches Zn–Se"}, {"frequency_cm-1": 199, "symmetry": "E", "allowed_in": "Raman and infrared", "gruneisen_parameter": 1.94, "slope_cm-1_per_GPa": 6.3, "kinetic_energy_and_motion": "Se 51%, Zn 49%; stretches Zn–Se"}, {"frequency_cm-1": 206, "symmetry": "E", "allowed_in": "Raman and infrared", "gruneisen_parameter": 2.05, "slope_cm-1_per_GPa": 6.9, "kinetic_energy_and_motion": "Se 63%, Zn 37%; stretches Zn–Se"}, {"frequency_cm-1": 211, "symmetry": "B1", "allowed_in": "Raman", "gruneisen_parameter": 1.94, "slope_cm-1_per_GPa": 6.7, "kinetic_energy_and_motion": "Se 71%, Zn 29%; stretches Zn–Se"}, {"frequency_cm-1": 213, "symmetry": "B2", "allowed_in": "Raman and infrared", "gruneisen_parameter": 1.67, "slope_cm-1_per_GPa": 5.9, "kinetic_energy_and_motion": "Se 51%, Zn 48%; stretches Zn–Se"}, {"frequency_cm-1": 288, "symmetry": "E", "allowed_in": "Raman and infrared", "gruneisen_parameter": 1.67, "slope_cm-1_per_GPa": 7.9, "kinetic_energy_and_motion": "Mg 82%, Se 18%; stretches Mg–Se"}, {"frequency_cm-1": 295, "symmetry": "B2", "allowed_in": "Raman and infrared", "gruneisen_parameter": 1.59, "slope_cm-1_per_GPa": 7.7, "kinetic_energy_and_motion": "Mg 79%, Se 19%; stretches Mg–Se"}], "bulk_modulus_GPa": 61, "percent_change_of_axes_for_1_percent_of_volume": {"a": 0.34, "c": 0.32}}, "structure": {"cell": {"a": 5.739, "c": 11.464}, "sites": [["Mg", "2a", 0, 0, 0], ["Zn", "2b", 0, 0, 0.5], ["Zn", "4d", 0, 0.5, 0.25], ["Se", "8i", 0.2422, 0.2422, 0.3718]], "relaxed_in": "r²SCAN", "starting_structure": "a calculated one from the Alexandria database"}, "ground_state": {"method": "r²SCAN", "program": "dft", "energy_above_hull_meV_per_atom": 11, "magnetic_order": "none"}, "notes_on_the_results": {"notes": ["A separate calculation of its harmonic spectrum, by frozen waves, found no imaginary mode at its own wavevectors."]}, "run_times": {"this_property": ["r²SCAN relaxation in a fixed cell, 5 runs (8 atoms, 200 k-points): from 12 s (1 step) to 18 s (2 steps) on 4 vCPUs (AMD EPYC), summing to 78 s.", "r²SCAN DFPT Γ-point phonons with their ground state, 3 runs (8 atoms, 75 k-points): 16 to 18 s each on 16 vCPUs (AMD EPYC), summing to 52 s.", "Together these used 19 vCPU-minutes."]}}